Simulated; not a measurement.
{"material": "amorphous Ge₁₆Se₅₇S₂₇", "family": "infrared chalcogenide glasses", "design": {"base": "Se", "second": "S", "second_percent": 27, "third": "Ge", "third_percent": 16, "fourth": null, "fourth_percent": 0}, "nominal_atomic_percent": {"Ge": 16.0, "S": 27.0, "Se": 57.0}, "method": "One cell of this glass, which learned potentials quenched from the melt and DFT then relaxed. One cell's values scatter about the glass's. The melts were cooled under a load, which was chosen to bring six trial glasses near their measured densities. So fast a quench leaves more disorder than a real glass has, and the composition may really crystallise or unmix. VASP then calculated the cells in r²SCAN+rVV10 at one k-point, without spin. A cell counts as relaxed if no force is over 0.15 eV/Å. A learned potential proposes how the ions follow a strain or a field, and directions in which it slides are pinned. That can leave one cell's modulus a fifth too high. The moduli are Voigt's averages, an upper bound. Neighbours are counted within 0.4 Å of the sum of their covalent radii but not across four-membered rings, and their means are over the atoms. The mean bond length averages each kind of bond's median. The formation energy is from the elements' crystals and molecules, whose runs had their own cutoff and k-meshes, with no correction. The electrons' responses are plain r²SCAN's. The spectrum is of independent electrons on a finer mesh, with the empty bands raised by HSE06's shift. Tauc's line is fitted where α is 100,000 to 400,000 per cm. The index is at 1550 nm, from that spectrum alone. The index leaves out the defects' absorption, below the Tauc gap or under 0.25 eV in r²SCAN. A nearly gapless cell's index can be a fifth from the others'.", "check_against_measurements": {"summary": "Against measurements on chalcogenide films and glasses, this method's mean error, and its root-mean-square error in a change, were: density 3% low and 4% (32 cases, and 1 with no value); Young's modulus 14% low and 20% (32 cases); index 7% high and 11% (18 cases); dielectric constant κ 4% high and 24% (8 cases, and 2 with no value); Tauc gap 22% low and 29% (27 cases). Over amorphous materials of all sorts, they were 1% high and 2% for 50 bond lengths, and 1% high and 13% for 53 coordination numbers. Between like materials the Tauc gap did no better than predicting no change. There were too few cases to judge dielectric constant κ. No formation energy or thermal conductivity was compared.", "properties": {"density": {"bar": "met", "least_change_taken_as_resolved": "10%"}, "Young's modulus": {"bar": "missed, with an error in a change of 20%, against a bar of 13% and 44% for predicting no change", "least_change_taken_as_resolved": "22%"}, "refractive index": {"bar": "missed, with an error in a change of 11%, against a bar of 3.5% and 22% for predicting no change", "least_change_taken_as_resolved": "13%"}, "mean bond length": {"bar": "missed, with an error in a change of 2.7% among films, against a bar of 2% and 22% for predicting no change", "least_change_taken_as_resolved": "4%"}, "mean coordination number": {"bar": "missed, with an error in a change of 13% (15% among films), against a bar of 10% and 69% for predicting no change", "least_change_taken_as_resolved": "17%"}}, "failed": {"Tauc gap, between like materials": "an error in a change of 29%, against a bar of 9% and 24% for predicting no change"}}, "atoms_in_the_cell": {"Ge": 16, "S": 27, "Se": 57}, "density_g_per_cm3": 3.611, "youngs_modulus_gpa": 12.384, "mean_coordination": 2.32, "mean_bond_length_angstrom": 2.303, "formation_energy_ev_per_atom": -0.069, "bulk_modulus_gpa": 10.374, "shear_modulus_gpa": 4.759, "failures": [], "structure_from_the_learned_potential": {"cubic_cell_side_angstrom": 14.365, "positions_angstrom": {"Ge": [[0.412, 0.295, 11.298], [7.445, 11.419, 13.872], [3.833, 13.795, 10.912], [0.73, 9.767, 4.223], [7.237, 13.389, 11.641], [0.949, 8.205, 10.579], [12.004, 11.412, 5.098], [2.864, 12.871, 4.461], [13.173, 1.791, 8.195], [6.124, 11.569, 5.059], [8.931, 9.428, 4.904], [11.846, 5.17, 7.061], [9.737, 2.789, 7.77], [0.365, 11.172, 12.385], [2.089, 1.285, 6.377], [4.245, 12.875, 7.636]], "S": [[2.678, 4.989, 2.856], [12.66, 2.6, 3.975], [5.803, 0.428, 10.654], [7.748, 6.257, 0.698], [14.323, 6.246, 10.113], [0.786, 7.822, 7.224], [3.708, 11.995, 9.616], [12.056, 12.935, 14.063], [6.296, 12.084, 7.224], [7.175, 4.529, 11.326], [10.999, 5.996, 8.932], [13.64, 3.838, 7.442], [1.867, 0.485, 4.283], [10.54, 14.315, 3.732], [0.303, 0.34, 7.38], [14.247, 12.555, 10.705], [3.01, 8.274, 1.93], [13.804, 9.205, 11.874], [5.97, 4.608, 13.049], [6.029, 2.757, 13.866], [10.869, 9.839, 7.792], [2.598, 11.967, 6.465], [8.146, 11.407, 4.175], [7.653, 1.984, 7.824], [13.978, 10.75, 5.863], [12.695, 6.715, 5.702], [9.506, 10.527, 14.092]], "Se": [[1.989, 8.063, 5.452], [11.152, 0.914, 7.362], [13.775, 4.036, 12.751], [1.121, 8.796, 0.89], [10.429, 3.966, 9.762], [5.107, 3.205, 4.0], [7.661, 1.017, 5.844], [8.83, 9.158, 7.283], [8.997, 1.673, 10.984], [9.614, 3.87, 13.876], [2.167, 3.691, 6.166], [2.718, 10.807, 12.692], [6.476, 7.375, 9.479], [8.073, 7.351, 4.129], [6.719, 11.089, 11.62], [9.966, 4.269, 5.972], [1.942, 11.364, 2.896], [1.718, 3.417, 1.701], [13.121, 4.407, 2.904], [1.35, 9.505, 8.63], [3.365, 13.041, 13.136], [0.749, 0.689, 13.638], [10.554, 12.007, 0.978], [6.084, 4.969, 9.513], [11.054, 1.696, 2.607], [13.88, 11.72, 0.165], [7.387, 13.778, 13.978], [12.543, 13.243, 3.698], [11.703, 6.076, 3.83], [9.255, 6.96, 2.108], [3.975, 1.889, 13.604], [13.844, 8.563, 2.562], [13.383, 2.182, 14.191], [14.185, 5.866, 14.04], [13.008, 1.692, 10.582], [5.893, 10.422, 1.004], [3.773, 6.297, 1.397], [1.787, 5.058, 9.759], [5.761, 8.061, 6.121], [4.845, 9.602, 4.677], [11.919, 6.854, 14.292], [3.298, 1.65, 1.471], [5.453, 8.671, 13.862], [5.109, 13.259, 3.764], [9.325, 13.769, 10.587], [4.699, 8.235, 8.34], [2.364, 1.145, 10.261], [10.432, 1.951, 12.932], [10.969, 11.955, 7.183], [7.361, 2.823, 4.354], [4.453, 4.127, 6.142], [3.093, 7.738, 11.578], [2.775, 5.409, 11.838], [7.51, 7.699, 13.4], [10.649, 5.782, 12.745], [4.259, 0.848, 7.301], [11.05, 9.595, 3.91]]}}, "structure_relaxed_by_dft": {"cubic_cell_side_angstrom": 14.426, "positions_angstrom": {"Ge": [[0.442, 0.324, 11.396], [7.46, 11.465, 13.967], [3.846, 13.843, 10.976], [0.725, 9.783, 4.248], [7.266, 13.426, 11.702], [0.909, 8.253, 10.624], [12.052, 11.439, 5.042], [2.838, 12.907, 4.52], [13.278, 1.81, 8.263], [6.119, 11.615, 5.099], [8.926, 9.483, 4.853], [11.93, 5.147, 7.023], [9.819, 2.788, 7.813], [0.367, 11.232, 12.449], [2.1, 1.274, 6.434], [4.224, 12.919, 7.691]], "S": [[2.723, 5.04, 2.887], [12.858, 2.624, 3.953], [5.824, 0.424, 10.734], [7.722, 6.218, 0.718], [14.367, 6.278, 10.153], [0.784, 7.841, 7.26], [3.706, 12.038, 9.683], [12.062, 12.967, 14.06], [6.279, 12.108, 7.281], [7.197, 4.546, 11.316], [11.044, 6.007, 8.878], [13.744, 3.851, 7.467], [1.86, 0.478, 4.33], [10.722, 0.013, 3.901], [0.328, 0.318, 7.467], [14.34, 12.639, 10.773], [3.031, 8.331, 1.97], [13.849, 9.256, 11.954], [6.054, 4.606, 13.065], [6.084, 2.726, 13.815], [10.867, 9.925, 7.695], [2.566, 12.006, 6.532], [8.138, 11.489, 4.173], [7.725, 1.986, 7.825], [13.98, 10.707, 5.884], [12.75, 6.715, 5.651], [9.474, 10.487, 14.367]], "Se": [[2.011, 8.11, 5.502], [11.227, 0.883, 7.559], [13.855, 4.125, 12.828], [1.164, 8.875, 0.896], [10.513, 4.016, 9.773], [5.163, 3.269, 4.015], [7.698, 1.007, 5.844], [8.801, 9.28, 7.233], [9.024, 1.663, 11.009], [9.704, 3.805, 13.935], [2.176, 3.679, 6.173], [2.719, 10.858, 12.776], [6.443, 7.441, 9.575], [8.038, 7.407, 4.094], [6.679, 11.135, 11.718], [10.089, 4.162, 5.922], [1.952, 11.393, 2.931], [1.777, 3.468, 1.712], [13.201, 4.449, 2.86], [1.211, 9.56, 8.66], [3.325, 13.108, 13.198], [0.728, 0.736, 13.748], [10.61, 12.054, 0.99], [6.095, 5.031, 9.51], [11.179, 1.709, 2.69], [13.92, 11.821, 0.148], [7.548, 13.835, 14.034], [12.654, 13.25, 3.656], [11.727, 6.045, 3.815], [9.252, 6.893, 2.118], [4.005, 1.911, 13.636], [13.938, 8.568, 2.56], [13.425, 2.236, 14.254], [14.212, 5.934, 14.167], [13.153, 1.789, 10.663], [5.873, 10.437, 0.999], [3.806, 6.357, 1.433], [1.788, 5.099, 9.792], [5.821, 8.129, 6.208], [4.855, 9.634, 4.741], [11.895, 6.822, 14.405], [3.376, 1.74, 1.467], [5.483, 8.72, 13.867], [5.08, 13.323, 3.834], [9.322, 13.82, 10.577], [4.689, 8.302, 8.401], [2.402, 1.181, 10.374], [10.552, 1.938, 12.907], [10.985, 12.044, 7.083], [7.413, 2.83, 4.377], [4.454, 4.152, 6.146], [3.09, 7.818, 11.543], [2.794, 5.488, 11.841], [7.545, 7.694, 13.503], [10.69, 5.738, 12.813], [4.266, 0.828, 7.344], [11.06, 9.62, 3.864]]}}, "run_times": ["melt and quench on a learned NEP in LAMMPS, and an anneal on PET-MAD-S 1.6, 6 runs (100 atoms): 920 to 1,473 s each on 4 vCPUs (AMD EPYC, Intel Xeon).", "r²SCAN+rVV10 relaxation in VASP, 6 runs (100 atoms): 378 to 858 s each on 16 vCPUs (AMD EPYC, Intel Xeon).", "r²SCAN response to a field in VASP, 4 runs (100 atoms): 1,060 to 3,981 s each on 16 vCPUs (AMD EPYC, Intel Xeon).", "r²SCAN+rVV10 force constants in VASP, 4 runs (100 atoms): 599 to 1,045 s each on 16 vCPUs (AMD EPYC, Intel Xeon).", "r²SCAN+rVV10 elastic constants in VASP, 6 runs (100 atoms): 863 to 1,765 s each on 16 vCPUs (AMD EPYC, Intel Xeon).", "HSE06 levels in VASP, 4 runs (100 atoms): 196 to 290 s each on 16 vCPUs (AMD EPYC).", "r²SCAN optical spectrum in VASP, 4 runs (100 atoms): 546 to 832 s each on 16 vCPUs (AMD EPYC, Intel Xeon)."]}